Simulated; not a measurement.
{"film": "amorphous silicon oxycarbide with 9% C and no H", "gas": "Kr", "method": "Plane-wave PAW DFT in VASP 6.6.1, at Γ, in fixed periodic cells with one neutral molecule or atom of the gas. The learned potential PET-MAD-S 1.6, with D3, proposed the sites and paths, and chose the optimiser's steps. Any structure here was then relaxed on r²SCAN+rVV10's own forces, with a cutoff of 400 eV and VASP's standard PAW datasets for most non-metals. Those settings also gave the vibrations, and leave multiple bonds such as N₂'s about 1% too long. Energies are single points at those structures, with more accurate datasets and a cutoff of 600 eV, in r²SCAN+rVV10, rev-vdW-DF2, PBE0-D3(BJ) and r²SCAN. The last lacks long-range dispersion, and any of them may prefer another site or path than the first's. Spin is assumed to be absent. Energies have no zero-point or thermal term, unless they say so.", "cells": "The film is modelled by 5 periodic cells, with no surface, which were chosen from 12 for a low energy and a wide gap. Each was built from chosen groups, with no dangling bond, by Wooten, Winer and Weaire's bond switching on our own rough springs, at a chosen 2.3 g/cm³, so its chemistry is assumed, and a deposited film has more defects. The learned potential PET-MAD-S 1.6 then relaxed each, with or without a brief anneal, and kept whichever of 50 or more local disturbances lowered it, and r²SCAN+rVV10 relaxed it to zero stress. This case tried 5 of them, with their atoms relaxed again in VASP.", "check_against_measurements": "This case has no verdict of its own. r²SCAN+rVV10's medians, with zero-point energy, were compared with measurements by marks that were set beforehand. For He, Ne, H₂, O₂, Ar and N₂ in plain, melt-quenched amorphous SiO₂ they're 0.07 eV from silica glass's heats of solution on average, and five bind too strongly. That passes the mark of 0.1 eV, but is 64% of their mean size, so it shows little more than that they're small. SiO₂ of ordinary density that was built by bond switching does the same.", "known_errors": "These are in r²SCAN+rVV10, with percentages of the values' mean size. A case's cells scatter by 0.12 eV (33%) on average, as a standard deviation, so a median of five is itself rough. In cells of 22 films, nearly all of light elements, eight k-points, relaxing at the final settings, or single points in a second code (our DFT code) each moved the value by at most 0.006 eV (under 2%) on average, as did eight copies of the cell with one molecule, in the learned potential. A harder search from another seed found a site more than 0.05 eV lower in 1 of 30 cells, by 0.38 eV (57% of that one).", "film_alone": {"atoms_in_a_cell": {"Si": 42, "C": 10, "O": 64}, "density_g_per_cm3": 2.39, "median_gap_at_Γ_eV": {"r²SCAN+rVV10": 5.06, "rev-vdW-DF2": 4.44, "PBE0-D3(BJ)": 6.71, "r²SCAN": 5.12}}, "definitions": "A cell's energy of solution is that of moving one molecule or atom from the vacuum to the lowest site found in that cell, and is negative where it binds. The gas has to stay whole, with no new covalent bond, though it may bind to a metal's ion, and H₂O, NH₃, HF and H₂ to any cation. The potential relaxed it from dozens of starts in each cell, and r²SCAN+rVV10 from the lowest few of those. A real film also has rare sites that cells so small lack, which could hold the first of a gas more tightly. The gas's vibrations are harmonic, with the film held. One whose force constant is negative or under 0.05 eV/Å² is listed as soft, and is raised to that wherever it's used. The film's strain energy is that of its atoms as they stand, with the gas taken away, minus the relaxed film's. Two of the film's atoms count as bonded up to 0.33 Å beyond their covalent radii's sum, but not a metal to a metal, Si or Ge, nor two cations that only share an edge. A bond is listed as broken or made only if their distance also changes by more than 0.5 Å.", "cells_with_a_value": 5, "median_energy_of_solution_eV": {"r²SCAN+rVV10": -0.33, "rev-vdW-DF2": -0.33, "PBE0-D3(BJ)": -0.35, "r²SCAN": -0.09}, "methods_with_dispersion_agree": {"on_the_sign": true, "spread_eV": 0.02, "as_a_percent_of_r²SCAN+rVV10's": 6}, "r²SCAN+rVV10's_median_with_the_gas's_zero-point_energy_eV": -0.33, "by_cell": {"cell 1": {"energy_above_the_free_gas_eV": {"r²SCAN+rVV10": -0.36, "rev-vdW-DF2": -0.35, "PBE0-D3(BJ)": -0.36, "r²SCAN": -0.1}, "r²SCAN+rVV10": {"zero-point_energy_above_the_free_gas's_eV": 0.01, "gas's_wavenumbers_per_cm": [30, 40, 50], "nearest_contacts_Å": "Kr···O 3.49, Kr···O 3.50, Kr···O 3.56, Kr···O 3.56, Kr···O 3.62, Kr···O 3.66", "gas's_Bader_charge": 0.01, "from_its_centre_to_the_untouched_film's_nearest_atom_Å": 3.48, "film's_largest_move_Å": "O 0.01", "film's_strain_energy_eV": 0.0, "film's_bonds_changed": "none", "film's_atoms_within_4_Å_of_that_centre": "O 2.41 -1.66 1.89; O 2.40 -0.22 -2.54; O -3.00 0.22 -1.91; O 0.02 3.49 -0.71; O -3.03 1.97 0.15; O -1.58 0.66 3.24; O 2.67 0.97 2.39; O 3.74 0.51 -0.35; O 1.64 3.16 1.32; O 0.94 -0.38 3.72; Si 2.48 -0.51 3.06"}}, "cell 2": {"energy_above_the_free_gas_eV": {"r²SCAN+rVV10": -0.32, "rev-vdW-DF2": -0.32, "PBE0-D3(BJ)": -0.33, "r²SCAN": -0.09}, "r²SCAN+rVV10": {"zero-point_energy_above_the_free_gas's_eV": 0.01, "gas's_wavenumbers_per_cm": [20, 30, 40], "nearest_contacts_Å": "Kr···O 3.57, Kr···O 3.58, Kr···O 3.59, Kr···O 3.61, Kr···O 3.66, Kr···O 3.72", "gas's_Bader_charge": 0.01, "from_its_centre_to_the_untouched_film's_nearest_atom_Å": 3.57, "film's_largest_move_Å": "O 0.01", "film's_strain_energy_eV": 0.0, "film's_bonds_changed": "none", "film's_atoms_within_4_Å_of_that_centre": "O -0.10 -2.61 -2.44; O -2.02 2.35 -1.79; O -1.68 0.18 3.17; O 1.66 -0.30 -3.19; O 0.66 -3.60 -0.04; O 0.92 0.75 3.53; O -1.89 -3.26 0.32; Si 1.04 -3.42 -1.62; O 3.67 0.38 -1.47"}}, "cell 3": {"energy_above_the_free_gas_eV": {"r²SCAN+rVV10": -0.33, "rev-vdW-DF2": -0.33, "PBE0-D3(BJ)": -0.34, "r²SCAN": -0.09}, "r²SCAN+rVV10": {"zero-point_energy_above_the_free_gas's_eV": 0.01, "gas's_wavenumbers_per_cm": [20, 30, 50], "nearest_contacts_Å": "Kr···O 3.49, Kr···O 3.50, Kr···O 3.55, Kr···O 3.62, Kr···O 3.64, Kr···O 3.66", "gas's_Bader_charge": 0.01, "from_its_centre_to_the_untouched_film's_nearest_atom_Å": 3.49, "film's_largest_move_Å": "O 0.01", "film's_strain_energy_eV": 0.0, "film's_bonds_changed": "none", "film's_atoms_within_4_Å_of_that_centre": "O -0.01 -2.50 2.44; O 1.68 2.61 -1.61; O -3.41 -0.72 0.65; O 0.92 2.27 2.67; O 2.79 2.22 0.77; O -2.22 -2.59 -1.31; O -0.61 -3.67 0.34; O 3.14 -0.46 2.13; O -3.07 1.88 1.46; O -0.51 -0.47 3.83"}}, "cell 4": {"energy_above_the_free_gas_eV": {"r²SCAN+rVV10": -0.32, "rev-vdW-DF2": -0.33, "PBE0-D3(BJ)": -0.35, "r²SCAN": -0.09}, "r²SCAN+rVV10": {"zero-point_energy_above_the_free_gas's_eV": 0.0, "gas's_wavenumbers_per_cm": [10, 20, 30], "nearest_contacts_Å": "Kr···O 3.47, Kr···O 3.61, Kr···O 3.72, Kr···O 3.77, Kr···O 3.80, Kr···O 3.89", "gas's_Bader_charge": 0.01, "from_its_centre_to_the_untouched_film's_nearest_atom_Å": 3.46, "film's_largest_move_Å": "O 0.02", "film's_strain_energy_eV": 0.0, "film's_bonds_changed": "none", "film's_atoms_within_4_Å_of_that_centre": "O -0.14 -3.35 0.89; O -0.21 3.58 -0.38; O 1.24 0.42 3.48; O -2.00 0.04 3.20; O -3.67 -0.21 -0.96; O 1.61 -2.27 -2.72"}}, "cell 5": {"energy_above_the_free_gas_eV": {"r²SCAN+rVV10": -0.34, "rev-vdW-DF2": -0.34, "PBE0-D3(BJ)": -0.35, "r²SCAN": -0.1}, "r²SCAN+rVV10": {"zero-point_energy_above_the_free_gas's_eV": 0.01, "gas's_wavenumbers_per_cm": [10, 30, 40], "nearest_contacts_Å": "Kr···O 3.47, Kr···O 3.49, Kr···O 3.53, Kr···O 3.59, Kr···O 3.70, Kr···O 3.86", "gas's_Bader_charge": 0.01, "from_its_centre_to_the_untouched_film's_nearest_atom_Å": 3.46, "film's_largest_move_Å": "O 0.02", "film's_strain_energy_eV": 0.0, "film's_bonds_changed": "none", "film's_atoms_within_4_Å_of_that_centre": "O -1.83 -1.94 2.22; O 1.19 3.27 0.27; O 1.21 -2.09 -2.58; O 1.91 1.82 2.44; O -3.38 -1.52 0.07; O -1.13 -1.00 -3.55; O 0.66 -3.78 -0.57; Si -3.26 -1.31 1.67; O -3.31 0.24 2.09; O -3.35 2.11 0.33"}}}, "run_times": ["r²SCAN+rVV10 relaxation and vibrations of the free gas, in VASP (1 atoms): 47 s on 16 vCPUs (AMD EPYC).", "single points in r²SCAN+rVV10, then rev-vdW-DF2, then r²SCAN, then PBE0-D3(BJ), in VASP, 16 runs (1 to 117 atoms): 177 to 2,223 s each on 16 vCPUs (AMD EPYC, Intel Xeon).", "r²SCAN+rVV10 relaxation of the film alone, in VASP, 9 runs (116 atoms): 166 to 512 s each on 16 vCPUs (AMD EPYC, Intel Xeon).", "the search for sites and paths with the learned potential PET-MAD-S 1.6, 5 runs (117 atoms): 999 to 1,340 s each on 16 vCPUs (AMD EPYC).", "r²SCAN+rVV10 relaxation of the gas at a site, in VASP, 17 runs (117 atoms): 171 to 924 s each on 16 vCPUs (AMD EPYC, Intel Xeon).", "r²SCAN+rVV10 search for the saddle at a top, in VASP, 6 runs (117 atoms): 397 to 568 s each on 16 vCPUs (AMD EPYC).", "r²SCAN+rVV10 relaxations from both sides of the highest top, in VASP, 5 runs (117 atoms): 1,502 to 3,218 s each on 16 vCPUs (AMD EPYC, Intel Xeon).", "single points in r²SCAN+rVV10, in VASP, 10 runs (116 atoms): 240 to 417 s each on 16 vCPUs (AMD EPYC, Intel Xeon).", "r²SCAN+rVV10 vibrations of the gas in the held film, in VASP, 10 runs (117 atoms): 374 to 668 s each on 16 vCPUs (AMD EPYC, Intel Xeon)."]}